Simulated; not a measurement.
{"formula": "W2Mo", "space_group": "C2/m", "property": "electric field gradients and quadrupole couplings", "method": {"name": "r²SCAN", "program": "dft", "known_error": "In our tests on 74 crystals, 83 quadrupole couplings of various elements lay typically 10% from the measured ones, and within 25% four times in five, though small ones can be far off."}, "notes": ["The gradients are for atoms at rest. Vzz is the tensor's principal value of largest size. A coupling is the size of eQVzz/h, for the isotope's tabulated quadrupole moment Q (Stone, IAEA, INDC(NDS)-0833, 2021). A site's number counts its element's sites in the structure's order.", "Spin–orbit coupling is left out, which can move the gradients at and beside W. In our tests it moved some heavy elements' by next to nothing, and Bi's in Bi₂Se₃ by over half.", "We haven't compared a gradient at W1 and W2 with measurement, so the known error doesn't cover it."], "caution": "Some of these results are doubtful; see the notes after them.", "values": {"sites": {"W1": {"Vzz_1e21_V_per_m2": -1.32, "asymmetry": 0.06}, "W2": {"Vzz_1e21_V_per_m2": -2.18, "asymmetry": 0.55}, "Mo": {"Vzz_1e21_V_per_m2": 0.93, "asymmetry": 0.02, "Vzz_axis": "at 36° to its shortest bond (to W)", "isotope": "95Mo", "quadrupole_coupling_size_MHz": 0.493, "highest_NQR_line_MHz": 0.148}}}, "structure": {"cell": {"a": 10.003, "b": 3.163, "c": 6.327, "beta": 108.41}, "sites": [["W", "4i", 0.0005, 0, 0.2494], ["W", "4i", 0.3335, 0, 0.4164], ["Mo", "4i", 0.333, 0, 0.9167]], "relaxed_in": "r²SCAN", "starting_structure": "a calculated one from the Alexandria database"}, "ground_state": {"method": "r²SCAN", "program": "dft", "energy_above_hull_meV_per_atom": 10, "magnetic_order": "none"}, "notes_on_the_results": {"notes": ["At Mo, a coarser mesh of k-points changes the gradient by 14%.", "By Löwdin's projections, Mo's d orbitals hold 5.28 electrons, and dxy + dx²−y² − (dxz + dyz)/2 − dz² is +0.02, with z along the axis of Vzz. These counts move charge from anions to cations, so they compare only between sites with like neighbours, and to about 0.03 electron. A positive imbalance makes Vzz more positive, but uneven p orbitals, which aren't counted, often outweigh it.", "At W1 and W2, a coarser mesh of k-points may change the gradient by up to a quarter, or by 0.04 × 10²¹ V/m² where it is small."]}, "run_times": {"this_property": ["r²SCAN single point with electric field gradients, 2 runs (6 atoms): 17 s (3,888 k-points) and 21 s (1,920 k-points) on 16 vCPUs.", "r²SCAN single point (6 atoms, 972 k-points): 43 s on 4 vCPUs (Intel Xeon).", "Together these used 13 vCPU-minutes."]}}